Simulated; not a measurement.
{"formula": "NbTe2", "space_group": "P-3m1", "property": "magnetic ground state among collinear orders", "method": {"name": "r²SCAN+rVV10", "program": "dft", "known_error": "On metals with no moment on V to Ni or in an f shell in our tests, it told rightly whether a magnet has a net moment or is an antiferromagnet in 4 of 7, gave moments to 7 of 18 that have no magnetic order, and made weak magnets' moments several times too large."}, "notes": ["The moments are spins alone, and a site's is that within a sphere whose radius is about 0.4 of its atom's shortest bond.", "The values with spin–orbit coupling rest on a further run, with no atom moved and the spins started along c. All the others leave it out.", "A real form can lie above another if it is made at high pressure or temperature. DFT can also misrank two forms, as r²SCAN puts rutile above anatase, and hcp Co above bcc."], "caution": "Some of these results are doubtful; see the notes after them.", "values": {"magnetic_order": "antiferromagnetic", "kind_of_order_is_decided_in_this_method": false, "net_moment_μB_per_formula_unit": 0.0, "site_moments_μB": {"Nb": [0.21, -0.21]}, "with_spin_orbit": {"sizes_of_spin_moments_μB": {"Nb": 0.22}}, "without_it_on_the_same_k_points": {"sizes_of_spin_moments_μB": {"Nb": 0.22}}, "list_of_orders": [{"order": "the ground state's order (spins opposed in all of the Nb–Nb pairs at 6.90 Å)", "energy_meV_per_magnetic_atom": -3.3}, {"order": "parallel spins", "energy_meV_per_magnetic_atom": -3.0}, {"order": "no moments", "energy_meV_per_magnetic_atom": 0}]}, "structure": {"cell": {"a": 3.696, "c": 6.896}, "sites": [["Nb", "1a", 0, 0, 0], ["Te", "2d", "1/3", "2/3", 0.263]], "relaxed_in": "r²SCAN+rVV10", "starting_structure": "a calculated one from the Materials Project"}, "ground_state": {"method": "r²SCAN+rVV10", "program": "dft", "energy_above_hull_meV_per_atom": 33}, "notes_on_the_results": {"notes": ["By their coarse meshes of k-points, the list's energies can be several meV off.", "The crystal lies 33 meV per atom above another structure of this formula, a measured one (COD 2310357) in space group C2/m.", "The magnetic order is undecided, since the lowest states are too close to rank with confidence. The values are for one of them. Spins are parallel out to 6.40 Å, and opposed in all of the Nb–Nb pairs at 6.90 Å and in none at 7.39 Å. The spins form alternating (001) layers, 6.9 Å apart. Only some starts reach its moments, and DFT often gives such a metal moments that the real one lacks, so this one's may not be real.", "This is the lowest state found from six collinear starts. The list's distances and energies, per Nb, are from rougher runs with fewer k-points, on the structure relaxed from parallel spins. With the two compared states relaxed and with the full k-points, this state lies 1.8 meV per Nb below the state without moments."]}}